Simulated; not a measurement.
{"formula": "AgAu3Sn", "space_group": "Cmcm", "property": "optical response and colour of a metal", "method": {"name": "r²SCAN", "program": "dft", "known_error": "In our tests on 21 metals, its reflectance near 633 nm missed the measured one by 4 percentage points in the median, but by 19 to 28 in copper, TiN and AuAl₂, and in an earlier test by 38 in VN."}, "notes": ["The spectrum is that of independent particles, without local fields or spin–orbit coupling. The free electrons' damping isn't calculated, but taken as 0.1 eV. The transitions between bands are smeared by 0.1 eV, and their lifetimes, which would smooth peaks and dips, are left out.", "A reflectance is a flat surface's at normal incidence, and the colour is that of its mirror reflection in daylight. They and ε are means over polarisations. The film is free-standing and has that mean ε, and the sunlight is AM1.5G. The sphere is far smaller than the wavelength, and a value for a range is a mean over photon energy.", "r²SCAN puts the filled d bands of Ag and Au too high, so any transitions from them begin too low, in a true metal by some tenths of an eV.", "The lowest plasmon is taken as the first energy at which ε₁ rises through zero with an ε₂ under 2, or under 5 if that zero is sharp."], "values": {"unscreened_plasma_energy_of_free_electrons_eV": 6.0, "least_unscreened_plasma_energy_over_polarisations_eV": 5.28, "polarisation_of_plasmon_and_onset": "along c", "lowest_plasmon_eV": null, "interband_onset_eV": null, "reflectance_percent": {"450 nm": 66, "550 nm": 70, "633 nm": 72, "650 nm": 73}, "permittivity_at_633_nm": {"ε1": -17, "ε2": 20}, "interband_ε2": {"0.5 eV": 81, "0.75 eV": 57, "1 eV": 48, "1.25 eV": 36, "1.5 eV": 33, "2 eV": 19, "3 eV": 9.2, "5 eV": 5.0}, "plasmonic_quality_−ε1/ε2_at_633_nm": 0.84, "colour_CIELAB": {"L*": 87, "a*": 0, "b*": 4, "C*": 4}, "sunlight_absorbed_by_an_opaque_piece_percent": 27, "daylight_through_a_10_nm_film_percent": 22, "width_of_hyperbolic_range_eV": 0.0, "absorption_of_a_small_sphere_in_water_um2_per_um3": {"400 to 700 nm": 16, "700 to 1350 nm": 3.1}, "mean_interband_ε2_from_800_to_2500_nm": 48}, "structure": {"cell": {"a": 5.108, "b": 14.507, "c": 5.127}, "sites": [["Ag", "4c", 0, 0.1454, 0.25], ["Au", "4c", 0, 0.5513, 0.25], ["Au", "4c", 0, 0.7492, 0.25], ["Au", "4c", 0, 0.9487, 0.25], ["Sn", "4c", 0, 0.3527, 0.25]], "relaxed_in": "r²SCAN", "starting_structure": "a calculated one from the Alexandria database"}, "ground_state": {"method": "r²SCAN", "program": "dft", "energy_above_hull_meV_per_atom": 60, "magnetic_order": "none"}, "notes_on_the_results": {"notes": ["The free electrons' plasma energy is 6.00 eV (5.9 along a, 5.3 along b and 6.7 along c). The plasmon is given for light polarised along c, where the crystal conducts best. That polarisation's ε₁ first rises through zero at 9.61 eV, but with an ε₂ of 2.1 that is too damped to count as a plasmon. With such a loss a zero counts only if its width is under a fifth of its energy, and this one's width is more than that energy. That polarisation has no plasmon up to 20 eV.", "For light polarised along c, the ε₂ of the transitions between bands is already over 1 at 0.3 eV, the lowest energy that is looked at, so no onset is given.", "At 633 nm, depending on the polarisation, it reflects 78% along a, 68% along b and 72% along c, a contrast of 10 points.", "The absorption of a small sphere of it in water has no strong, clear peak between 0.5 and 5 eV, but rises to 92 μm² per μm³ by 5 eV. The sphere's plasmon needs ε₁ near −3.5 and a small ε₂.", "The remaining notes are on the crystal's structure and ground state.", "The crystal's relaxation began in space group C2/c with 10 atoms in the primitive cell, and ended within 0.03 Å of the higher symmetry of space group Cmcm."]}, "run_times": {"this_property": ["r²SCAN single point with independent-particle optics (10 atoms, 288 k-points, 56 empty bands, k·p interpolation between the k-points): 37 min on 16 vCPUs (AMD EPYC)."]}}